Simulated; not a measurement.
{"formula": "C20H10O18Sm2", "space_group": "P-1", "property": "Bader charges", "method": {"name": "r²SCAN+rVV10, with Bader's analysis of the density", "program": "our DFT code", "known_error": "In our tests on ten compounds of lanthanides with 4f in the core, our DFT code's charge on the lanthanide was 0.03 to 0.08 e higher than VASP's, and no other element's differed by more."}, "notes": ["Sites are numbered by element in the order of the structure's list, and are given only where an element's atoms differ by 0.05 e or more.", "A Bader charge is not an oxidation state: in a salt it's usually smaller, and in an alloy it also counts how the atoms share the space.", "Our own script averages the atoms' charges, and gives any maximum of the density on a bond between two like atoms of a non-metal or metalloid to those atoms.", "The remaining notes are on the crystal's structure and ground state.", "Sm is calculated as trivalent, with its 4f electrons held in the core, so their moment and levels are left out. Its PAW file is pslibrary's, regenerated with an added f projector that was set by agreement with VASP.", "Sm's empty 4f level may really lie below the conduction band, and narrow the gap.", "The gap in r²SCAN+rVV10 is usually too narrow, unless a real 4f level lies inside it."], "structure": {"cell": {"a": 6.302, "b": 9.28, "c": 9.369, "alpha": 88.14, "beta": 73.75, "gamma": 76.63}, "sites": [["Sm", "2i", 0.1504, 0.0593, 0.2806], ["H", "2i", 0.0217, 0.4228, 0.2598], ["H", "2i", 0.1776, 0.0734, 0.8136], ["H", "2i", 0.3185, 0.0088, 0.6559], ["H", "2i", 0.2079, 0.5637, 0.3651], ["H", "2i", 0.3084, 0.3413, 0.9], ["C", "2i", 0.1599, 0.6257, 0.8532], ["C", "2i", 0.3101, 0.2733, 0.4137], ["C", "2i", 0.332, 0.5638, 0.9322], ["C", "2i", 0.3358, 0.5359, 0.4247], ["C", "2i", 0.3454, 0.7981, 0.413], ["C", "2i", 0.3917, 0.4104, 0.9457], ["C", "2i", 0.3918, 0.8235, 0.9803], ["C", "2i", 0.4075, 0.3892, 0.4604], ["C", "2i", 0.4271, 0.6463, 0.4632], ["C", "2i", 0.4405, 0.656, 0.9877], ["O", "2i", 0.0816, 0.5259, 0.8003], ["O", "2i", 0.0988, 0.7598, 0.8369], ["O", "2i", 0.1452, 0.3133, 0.357], ["O", "2i", 0.153, 0.8756, 0.486], ["O", "2i", 0.1648, 0.0448, 0.7189], ["O", "2i", 0.2172, 0.8983, 0.0704], ["O", "2i", 0.3904, 0.1384, 0.4285], ["O", "2i", 0.4546, 0.8407, 0.293], ["O", "2i", 0.4612, 0.1243, 0.1116]], "relaxed_in": "r²SCAN+rVV10", "starting_structure": "a measured one from the Crystallography Open Database"}, "values": {"mean_charges_e": {"Sm": 2.35, "H": 0.43, "C": 0.69, "O": -1.27}, "charges_of_unlike_sites_e": {"H1": 0.67, "H2": 0.62, "H3": 0.64, "H4": 0.09, "H5": 0.12, "C1": 1.66, "C2": 1.71, "C3": 0.0, "C4": 0.0, "C5": 1.75, "C6": 0.0, "C7": 1.82, "C8": 0.0, "C9": -0.01, "C10": -0.02, "O1": -1.23, "O2": -1.27, "O3": -1.29, "O4": -1.3, "O5": -1.22, "O6": -1.28, "O7": -1.26, "O8": -1.26, "O9": -1.3}, "mean_basin_volumes_Å3": {"Sm": 14.5, "H": 3.7, "C": 7.8, "O": 15.3}}, "ground_state": {"method": "r²SCAN+rVV10", "program": "our DFT code", "energy_above_hull_meV_per_atom": 132, "magnetic_order_without_4f_moments": "none"}, "notes_on_the_results": {"notes": ["The basins leave out 3% of the cell, where the density is under 0.001 electrons per bohr³."]}, "run_times": {"this_property": ["Our DFT code, r²SCAN+rVV10 single point with Bader charges (50 atoms, 90 k-points): 49 s on 16 vCPUs (AMD EPYC)."]}}